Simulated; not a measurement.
{"formula": "Y2Cu2Sb", "space_group": "P4/mbm", "property": "optical response and colour of a metal", "method": {"name": "r²SCAN", "program": "dft", "known_error": "In our tests on 21 metals, its reflectance near 633 nm missed the measured one by 4 percentage points in the median, but by 19 to 28 in copper, TiN and AuAl₂, and in an earlier test by 38 in VN."}, "notes": ["The spectrum is that of independent particles, without local fields or spin–orbit coupling. The free electrons' damping isn't calculated, but taken as 0.1 eV. The transitions between bands are smeared by 0.1 eV, and their lifetimes, which would smooth peaks and dips, are left out.", "A reflectance is a flat surface's at normal incidence, and the colour is that of its mirror reflection in daylight. They and ε are means over polarisations. The film is free-standing and has that mean ε, and the sunlight is AM1.5G. The sphere is far smaller than the wavelength, and a value for a range is a mean over photon energy.", "r²SCAN puts the filled d bands of Cu too high, so any transitions from them begin too low, in a true metal by some tenths of an eV.", "The lowest plasmon is taken as the first energy at which ε₁ rises through zero with an ε₂ under 2, or under 5 if that zero is sharp. The strongest peak of energy loss can lie far higher. Over 8 eV ε₁ often grazes zero, so the plasmon can be many eV wide, and another zero could have counted. Its energy hasn't been tested against measurement."], "structure": {"cell": {"a": 7.189, "c": 4.083}, "sites": [["Y", "4g", 0.1716, 0.6716, 0], ["Cu", "4h", 0.3804, 0.8804, 0.5], ["Sb", "2b", 0, 0, 0.5]], "relaxed_in": "r²SCAN", "starting_structure": "a calculated one from the Alexandria database"}, "values": {"unscreened_plasma_energy_of_free_electrons_eV": 3.01, "least_unscreened_plasma_energy_over_polarisations_eV": 2.59, "polarisation_of_plasmon_and_onset": "along c", "lowest_plasmon_eV": 14.4, "interband_onset_eV": null, "reflectance_percent": {"450 nm": 48, "550 nm": 53, "633 nm": 51, "650 nm": 50}, "permittivity_at_633_nm": {"ε1": 5.1, "ε2": 17}, "interband_ε2": {"0.5 eV": 23, "0.75 eV": 28, "1 eV": 39, "1.25 eV": 34, "1.5 eV": 25, "2 eV": 18, "3 eV": 14, "5 eV": 6.8}, "colour_CIELAB": {"L*": 77, "a*": -2, "b*": 4, "C*": 5}, "sunlight_absorbed_by_an_opaque_piece_percent": 45, "daylight_through_a_10_nm_film_percent": 23, "width_of_hyperbolic_range_eV": 0.0, "absorption_of_a_small_sphere_in_water_um2_per_um3": {"400 to 700 nm": 16, "700 to 1350 nm": 5.2}, "mean_interband_ε2_from_800_to_2500_nm": 31}, "ground_state": {"method": "r²SCAN", "program": "dft", "energy_above_hull_meV_per_atom": 125, "magnetic_order": "none"}, "notes_on_the_results": {"notes": ["The free electrons' plasma energy is 3.01 eV (2.6 across c and 3.7 along c). The plasmon is given for light polarised along c, where the crystal conducts best. That polarisation's ε₁ first rises through zero at 0.69 eV, but with an ε₂ of 30 that is too damped to count as a plasmon. The lowest zero that is sharp, or has little loss, is the plasmon at 14.40 eV.", "Up to 8 eV, the mean ε₂ of the transitions between bands has a local peak of 39 at 1.0 eV. For light polarised along c, the ε₂ of the transitions between bands is already over 1 at 0.3 eV, the lowest energy that is looked at, so no onset is given. A clear window, in which it stays under 1 just above the plasmon, is looked for only where the plasmon lies under 5 eV.", "At 633 nm, by axis, ε is 10 + 19i across c and −4.9 + 13i along c. Depending on the polarisation, it reflects 48% across c and 56% along c, a contrast of 7 points by the unrounded values.", "The absorption of a small sphere of it in water has no strong, clear peak between 0.5 and 5 eV, but rises to 74 μm² per μm³ by 5 eV. The sphere's plasmon needs ε₁ near −3.5 and a small ε₂.", "From 2.55 eV to 3.93 eV, ε₁ is negative for one polarisation and positive for another, and that is the widest of several such stretches. But to count as hyperbolic it has to be larger in size than ε₂ in both, and no such range is 0.05 eV wide. Within that stretch it comes nearest at 3.40 eV, where ε is −5.5 + 11i across c and 5.1 + 6.6i along c."]}, "run_times": {"this_property": ["r²SCAN single point with independent-particle optics (10 atoms, 300 k-points, 150-point k-mesh for the optics, 159 bands, k·p interpolation between the k-points): 1.8 min on 4 vCPUs (Intel Xeon)."]}}